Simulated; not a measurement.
{"formula": "Ag3Sn", "space_group": "I4/mmm", "property": "surface energy and work function", "of": {"face": "(1 1 2)", "termination": "Ag3Sn, with Ag3Sn at 2.44 Å beneath it as cut"}, "method": {"name": "r²SCAN on a slab", "program": "dft", "known_error": "In our r²SCAN tests, work functions were 0.2 eV too low on average and up to 0.7 (37 faces of 16 crystals), and five elements' mean surface energies within 21% of measurement; compounds' are untested."}, "notes": ["The surface stress is rough: in our test on one face of a metal, it went from 0.8 to 1.9 N/m with the mesh and the thickness.", "The cut breaks 19.4 Ag–Ag (2.98 to 3.00 Å) and 19.4 Ag–Sn (2.98 to 3.00 Å) bonds per nm², for the two new faces together.", "The slab is bare and stoichiometric. A learned potential (PET-OMat) chose its cut and starting positions, from which r²SCAN relaxed it. A reconstruction may have been missed, and no other thickness was tried.", "The values leave out spin–orbit coupling.", "The remaining notes are on the crystal's structure and ground state.", "r²SCAN puts grey tin, the reference for Sn, about 0.1 eV per atom too far below white tin, the metal (against the real difference in Mehl et al., arXiv:2010.07168). So a metal's formation energy can be about 0.1 eV too high for each Sn atom, as our fit to measured intermetallics also finds, with a wide scatter. That changes its energy above the hull only where elemental Sn is a competing phase."], "caution": "The crystal's structure or ground state is in some doubt; see the notes after the results.", "structure": {"cell": {"a": 4.24, "c": 8.396}, "sites": [["Ag", "2a", 0, 0, 0], ["Ag", "4d", 0, 0.5, 0.25], ["Sn", "2b", 0, 0, 0.5]], "relaxed_in": "r²SCAN", "starting_structure": "a calculated one from the Alexandria database", "slab": {"atoms": 24, "thickness_A": 14.6, "surface_cell": {"a": 5.16, "b": 6.0, "gamma": 90.0}}}, "values": {"surface_energy_J_per_m2": 0.63, "work_function_eV": 4.48, "tensile_surface_stress_averaged_over_directions_N_per_m": 2.3, "outer_atoms_move_out_from_slab_middle_A": {"Ag": -0.01, "Sn": 0.12}}, "ground_state": {"method": "r²SCAN", "program": "dft", "energy_above_hull_meV_per_atom": 42, "magnetic_order": "none"}, "notes_on_the_results": {"notes": ["The remaining notes are on the crystal's structure and ground state.", "Another structure of this formula, one built by analogy in space group Cmcm, lies 23 meV per atom below the crystal.", "Another structure of this formula, a measured one (COD 9011118) in space group Pmmn, lies 21 meV per atom below the crystal."]}, "run_times": {"this_property": ["The learned potential PET-OMat, first guess at the structure, which DFT may not use (4 atoms): 15 s on 4 vCPUs (Intel Xeon).", "The learned potential PET-OMat, screening and relaxations of candidate slabs, 3 runs (at most 112 atoms): from 24 s (1 face) to 1.8 min (13 faces) on 16 vCPUs, summing to 2.7 min.", "r²SCAN relaxation in a fixed cell, 6 runs (cell with vacuum): from 22 s (16 atoms, 81 k-points, 4 steps) to 2.8 min (32 atoms, 35 k-points, 4 steps) on 16 vCPUs, summing to 5.8 min.", "r²SCAN single point, 7 runs: from 25 s (16 atoms, 169 k-points, cell with vacuum) to 2.0 min (24 atoms, 110 k-points, cell with vacuum) on 16 vCPUs, summing to 6.9 min.", "r²SCAN single point, 4 runs: from 52 s (4 atoms, 2,704 k-points) to 1.7 min (16 atoms, 169 k-points, cell with vacuum) on 4 vCPUs (Intel Xeon), summing to 5.5 min.", "Together these used 4.5 vCPU-hours.", "These runs were for 6 cuts of its faces together."]}}